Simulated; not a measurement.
{"material": "amorphous SiO₂/largely crystalline HfO₂ with an oxide layer of 75% Ca and 25% Zr", "family": "dipole layers between amorphous silica and largely crystalline hafnia", "design": {"dopant": "Ca", "codopant": "Zr", "share": 25}, "added_cations_1e14_per_cm2": {"Ca": 5.44, "Zr": 1.81}, "method": "Learned potentials made this structure. NEP89 quenched the two films, and PET-MAD relaxed them, and then, with every mass set to 25 u, melted the middle of the stack at 5000 K, held it at 3200 K for 4.5 ps, cooled it to 1400 K in 9 ps and then to 100 K, and relaxed it. r²SCAN at 500 eV (PAW, Γ point, dipole correction) then relaxed it for up to 12 steps, towards 0.12 eV/Å. Atoms tagged 0 stayed where the potentials put them, and those tagged 2 moved as one body. The undoped stacks' and crystalline oxides' values were calculated beforehand in the DFT code, with the same PAW files. A threshold shift is the vacuum step of a blank, which is the same stack with a layer of HfO₂, less this stack's.", "check_against_measurements": "This method missed its check: for six elements, differences between mean shifts were 0.32 V off, where 0.25 was allowed and predicting no change gives 0.44. That supports a large change's direction, and not its size. The other quantities are unchecked. No measured shift was compared for Ca. No measured shift was compared for Zr.", "limits": "There is no silicon channel, gate metal or fixed charge, and the layer was put at the interface by hand. The potentials have no explicit long-range electrostatics. PET-MAD's energies favour large dipoles more than r²SCAN's do, so it probably exaggerates differences between layers. The slab's free faces can set its gap. The melt's height is fixed by an assumed volume for each oxide, which the added thickness mostly repeats.", "note": "This is one small glass. Its step scatters from glass to glass by 0.6 to 1.2 V, depending on the layer, so only the mean of many is a prediction. A state's shares are as the DFT code divides it among the atoms, and another division would give other shares.", "zero_of_the_shifts": "The blank only adds HfO₂ to HfO₂, which should shift nothing, yet its vacuum step lies 0.26 ± 0.05 V from that of the stack with no layer, for an unknown cause. So the zero of these shifts is unsure by about that much, and those from the blank were mostly more negative than the measured ones.", "threshold_shift_of_all_cells_V": {"mean": -0.646, "standard_error": 0.07, "cells": 127, "mean_from_the_stack_with_no_layer": -0.382}, "r2SCAN": {"vacuum_step_hafnia_less_silica_eV": -1.067, "slab_gap_eV": 3.879, "highest_filled_state_shares": {"Si": 0.05, "O": 0.94, "Hf": 0.0, "Zr": 0.0, "Ca": 0.01}, "lowest_empty_state_shares": {"Si": 0.0, "O": 0.48, "Hf": 0.52, "Zr": 0.0, "Ca": 0.0}, "threshold_shift_V": -0.711, "largest_force_left_eV_per_angstrom": 0.077, "dopants": {"Ca": {"effective_coordination_number": 4.5, "oxygen_bond_angstrom": 2.317, "share_of_its_oxygens_on_Si": 0.65, "share_of_its_oxygens_on_Hf": 0.39}, "Zr": {"effective_coordination_number": 5.06, "oxygen_bond_angstrom": 2.074, "share_of_its_oxygens_on_Si": 0.36, "share_of_its_oxygens_on_Hf": 0.55}}, "Si_O_Si_bridges": 42, "oxygens_on_one_Si": 12, "O_O_bonds": 0}, "structure_from_the_learned_potentials": {"cell_angstrom": [10.5, 10.5, 29.0], "elements": "Si O O Si O O O O O O O O O O Si O O O O Si O Si O Si O O O Si O O Si O Si Si O O O O O Si O O Si Si Si Si Si O O O O O O Si Si O O O Si Si Si Si O O O O O O Si Si O O O O O Hf O O Hf Hf O O O Hf Hf O Hf O Hf O O Hf O O O O O O O O O O Hf Hf O Hf O Hf Hf Hf O O Hf O O O O O O O O Hf O O O O O O Hf O O Hf O Hf Hf O Hf O Hf Hf Hf O O O O Zr O O Ca O O O Zr O O Ca Ca O Ca Ca O Ca", "tags": "011000001100101101111111010100100110011011101011111001101100001100000110122221121212221222111222221221211121111121112211121121211222111122212122111111111111111111", "positions_angstrom": [[5.218, 5.362, 8.099], [1.415, 5.167, 12.92], [9.23, 6.151, 10.226], [4.324, 3.213, 6.21], [1.137, 1.319, 6.026], [6.629, 0.207, 6.228], [0.399, 10.289, 8.18], [4.559, 6.758, 7.54], [7.494, 2.712, 10.544], [4.586, 8.534, 13.245], [2.836, 3.386, 5.568], [2.194, 7.564, 6.756], [0.781, 7.915, 9.828], [7.838, 1.337, 8.346], [0.959, 3.48, 9.176], [9.914, 2.927, 9.194], [4.456, 1.588, 6.339], [8.983, 9.172, 9.751], [4.155, 5.184, 12.454], [1.21, 10.035, 12.569], [5.196, 5.356, 9.744], [4.067, 10.14, 9.434], [2.972, 0.805, 9.741], [7.31, 2.862, 12.164], [0.028, 6.51, 5.607], [7.676, 9.734, 12.037], [10.154, 7.907, 7.761], [2.874, 4.809, 13.431], [5.563, 3.87, 5.334], [4.366, 4.037, 7.633], [2.612, 1.733, 11.013], [4.326, 9.26, 6.387], [7.028, 4.199, 6.036], [10.125, 6.025, 8.969], [1.294, 10.198, 14.148], [3.38, 8.829, 8.752], [7.637, 2.713, 6.244], [4.625, 9.718, 10.902], [2.428, 1.843, 16.215], [1.472, 2.885, 6.304], [3.167, 5.366, 15.027], [6.085, 1.981, 12.854], [3.865, 8.6, 11.837], [0.607, 7.782, 6.438], [4.915, 6.024, 11.211], [0.201, 0.11, 6.559], [8.951, 9.95, 11.194], [6.295, 6.68, 11.802], [1.457, 1.032, 11.962], [7.486, 9.43, 20.104], [3.855, 7.219, 10.99], [1.792, 2.91, 7.896], [9.182, 0.542, 6.247], [7.257, 5.899, 12.868], [8.634, 1.984, 9.638], [9.522, 5.233, 7.657], [9.334, 0.95, 10.668], [1.782, 3.038, 10.507], [10.381, 8.952, 8.993], [7.81, 1.194, 6.744], [5.103, 0.162, 6.78], [3.623, 8.076, 7.326], [3.888, 2.086, 11.897], [8.637, 2.616, 13.016], [5.194, 0.178, 8.388], [0.514, 9.245, 5.723], [6.644, 5.122, 7.331], [0.252, 3.848, 5.831], [9.777, 5.136, 6.07], [4.455, 2.182, 13.515], [10.154, 2.556, 15.307], [8.309, 4.967, 5.348], [9.288, 2.0, 18.078], [5.485, 8.522, 21.841], [5.487, 5.803, 21.657], [1.989, 7.057, 23.239], [1.988, 5.804, 21.657], [7.222, 0.465, 15.307], [7.761, 7.251, 19.987], [5.483, 1.802, 23.23], [4.951, 4.075, 17.498], [3.734, 0.509, 23.595], [3.91, 9.711, 19.986], [7.234, 9.64, 22.127], [0.236, 4.394, 22.145], [1.983, 3.277, 21.848], [4.467, 8.638, 18.081], [7.232, 2.949, 23.664], [8.982, 1.802, 23.233], [8.985, 3.28, 21.852], [8.385, 4.745, 16.371], [2.056, 3.644, 19.323], [8.753, 9.887, 17.895], [7.234, 8.204, 23.661], [1.979, 0.553, 21.644], [8.989, 5.808, 21.663], [8.982, 0.555, 21.644], [1.987, 8.524, 21.841], [5.502, 8.554, 16.355], [0.233, 2.948, 23.666], [5.484, 0.551, 21.643], [3.742, 4.582, 20.024], [3.735, 4.392, 22.137], [5.353, 0.995, 19.658], [7.139, 5.162, 19.75], [5.194, 5.405, 18.962], [3.737, 8.205, 23.66], [2.079, 6.586, 16.795], [0.339, 1.61, 16.816], [8.77, 0.587, 19.503], [1.289, 1.901, 18.658], [0.329, 4.253, 19.971], [5.486, 7.056, 23.24], [2.116, 4.498, 17.476], [7.142, 1.793, 19.716], [3.567, 1.89, 19.603], [7.232, 0.507, 23.6], [3.739, 5.76, 23.612], [8.394, 8.116, 16.082], [3.892, 6.667, 17.882], [6.772, 6.222, 14.4], [3.736, 9.64, 22.123], [5.108, 2.996, 14.879], [0.615, 10.144, 16.648], [7.236, 5.76, 23.617], [5.993, 7.408, 19.03], [8.986, 8.526, 21.849], [0.161, 6.829, 16.012], [3.603, 3.52, 16.095], [5.486, 3.276, 21.845], [0.243, 5.761, 23.62], [1.982, 1.802, 23.232], [6.878, 4.392, 12.442], [2.14, 0.251, 19.418], [7.151, 9.669, 16.664], [3.049, 10.085, 17.676], [0.237, 9.642, 22.125], [0.231, 0.507, 23.6], [8.988, 7.059, 23.245], [10.136, 8.413, 17.377], [7.235, 4.394, 22.142], [1.342, 7.742, 18.168], [3.733, 2.95, 23.661], [0.24, 8.205, 23.659], [8.86, 6.16, 13.15], [2.702, 10.254, 15.557], [2.941, 3.202, 13.833], [2.869, 8.187, 15.795], [7.785, 2.677, 15.187], [5.792, 10.348, 18.098], [4.052, 0.712, 14.207], [0.986, 5.121, 9.198], [8.723, 6.282, 15.304], [2.285, 8.967, 12.018], [10.283, 9.44, 12.075], [0.334, 2.912, 13.229], [6.139, 10.221, 13.374], [9.079, 7.133, 18.662], [4.764, 7.09, 14.857], [0.209, 6.879, 11.78], [0.227, 10.1, 19.904], [8.926, 4.243, 18.597]]}, "structure_after_r2SCAN": {"cell_angstrom": [10.5, 10.5, 29.0], "elements": "Si O O Si O O O O O O O O O O Si O O O O Si O Si O Si O O O Si O O Si O Si Si O O O O O Si O O Si Si Si Si Si O O O O O O Si Si O O O Si Si Si Si O O O O O O Si Si O O O O O Hf O O Hf Hf O O O Hf Hf O Hf O Hf O O Hf O O O O O O O O O O Hf Hf O Hf O Hf Hf Hf O O Hf O O O O O O O O Hf O O O O O O Hf O O Hf O Hf Hf O Hf O Hf Hf Hf O O O O Zr O O Ca O O O Zr O O Ca Ca O Ca Ca O Ca", "tags": "011000001100101101111111010100100110011011101011111001101100001100000110122221121212221222111222221221211121111121112211121121211222111122212122111111111111111111", "positions_angstrom": [[5.218, 5.362, 8.099], [1.522, 5.28, 12.792], [9.268, 6.218, 10.22], [4.324, 3.213, 6.21], [1.137, 1.319, 6.026], [6.629, 0.207, 6.228], [0.399, 10.289, 8.18], [4.559, 6.758, 7.54], [7.547, 2.851, 10.485], [4.697, 8.581, 13.183], [2.836, 3.386, 5.568], [2.194, 7.564, 6.756], [0.862, 8.034, 9.833], [7.838, 1.337, 8.346], [0.949, 3.503, 9.147], [9.916, 2.94, 9.143], [4.456, 1.588, 6.339], [8.978, 9.172, 9.734], [4.274, 5.219, 12.348], [1.23, 10.063, 12.528], [5.25, 5.366, 9.72], [4.033, 10.171, 9.399], [2.951, 0.864, 9.62], [7.374, 2.932, 12.113], [0.028, 6.51, 5.607], [7.676, 9.702, 12.009], [10.154, 7.907, 7.761], [2.977, 4.928, 13.313], [5.563, 3.87, 5.334], [4.366, 4.037, 7.633], [2.626, 1.768, 10.916], [4.326, 9.26, 6.387], [7.028, 4.199, 6.036], [10.113, 6.017, 8.947], [1.297, 10.316, 14.095], [3.38, 8.829, 8.752], [7.637, 2.713, 6.244], [4.551, 9.82, 10.894], [2.628, 2.08, 16.094], [1.472, 2.885, 6.304], [3.301, 5.531, 14.866], [6.103, 2.05, 12.674], [3.896, 8.645, 11.825], [0.607, 7.782, 6.438], [5.013, 6.094, 11.154], [0.201, 0.11, 6.559], [8.945, 9.961, 11.17], [6.429, 6.7, 11.692], [1.511, 1.017, 11.857], [7.686, 9.815, 19.903], [3.952, 7.288, 10.946], [1.792, 2.91, 7.896], [9.182, 0.542, 6.247], [7.381, 5.994, 12.813], [8.632, 2.018, 9.609], [9.522, 5.233, 7.657], [9.291, 0.97, 10.647], [1.734, 3.072, 10.499], [10.381, 8.952, 8.993], [7.81, 1.194, 6.744], [5.103, 0.162, 6.78], [3.623, 8.076, 7.326], [3.9, 2.179, 11.762], [8.717, 2.613, 12.916], [5.194, 0.178, 8.388], [0.514, 9.245, 5.723], [6.644, 5.122, 7.331], [0.252, 3.848, 5.831], [9.777, 5.136, 6.07], [4.507, 2.298, 13.363], [10.367, 2.858, 15.117], [8.309, 4.967, 5.348], [9.506, 2.311, 17.861], [5.72, 8.956, 21.636], [5.721, 6.237, 21.451], [2.223, 7.492, 23.033], [2.222, 6.238, 21.451], [7.396, 0.732, 15.141], [7.967, 7.606, 19.83], [5.718, 2.236, 23.025], [5.187, 4.377, 17.293], [3.968, 0.943, 23.389], [4.155, 10.1, 19.798], [7.469, 10.074, 21.922], [0.47, 4.829, 21.939], [2.217, 3.711, 21.643], [4.707, 8.956, 17.925], [7.466, 3.384, 23.459], [9.216, 2.236, 23.027], [9.219, 3.715, 21.646], [8.568, 5.008, 16.295], [2.279, 3.973, 19.184], [8.95, 10.194, 17.694], [7.469, 8.638, 23.455], [2.213, 0.988, 21.438], [9.224, 6.242, 21.457], [9.216, 0.989, 21.438], [2.222, 8.958, 21.635], [5.633, 8.91, 16.139], [0.467, 3.383, 23.46], [5.718, 0.985, 21.437], [3.977, 4.959, 19.814], [3.969, 4.826, 21.932], [5.596, 1.352, 19.436], [7.354, 5.515, 19.6], [5.423, 5.731, 18.728], [3.971, 8.64, 23.454], [2.215, 6.824, 16.656], [0.58, 1.942, 16.633], [9.007, 0.915, 19.286], [1.478, 2.249, 18.518], [0.551, 4.635, 19.783], [5.72, 7.49, 23.034], [2.319, 4.771, 17.323], [7.382, 2.154, 19.467], [3.809, 2.241, 19.342], [7.466, 0.942, 23.394], [3.973, 6.195, 23.406], [8.562, 8.373, 15.916], [4.126, 6.98, 17.638], [6.923, 6.427, 14.323], [3.97, 10.075, 21.918], [5.209, 3.107, 14.713], [0.817, 10.465, 16.562], [7.47, 6.195, 23.412], [6.23, 7.744, 18.812], [9.22, 8.961, 21.644], [0.329, 7.081, 15.841], [3.792, 3.737, 15.948], [5.72, 3.71, 21.64], [0.478, 6.196, 23.415], [2.216, 2.236, 23.026], [7.01, 4.449, 12.548], [2.36, 0.597, 19.207], [7.34, 9.94, 16.484], [3.224, 10.311, 17.506], [0.471, 10.076, 21.92], [0.465, 0.942, 23.395], [9.222, 7.493, 23.04], [10.309, 8.703, 17.179], [7.469, 4.829, 21.937], [1.478, 7.978, 18.01], [3.967, 3.384, 23.455], [0.474, 8.639, 23.453], [8.995, 6.239, 13.063], [2.801, 10.414, 15.419], [3.03, 3.324, 13.708], [2.975, 8.384, 15.607], [8.013, 2.911, 15.108], [6.003, 10.661, 17.904], [4.106, 0.827, 14.051], [0.989, 5.146, 9.167], [8.901, 6.511, 15.182], [2.301, 8.929, 12.08], [10.294, 9.48, 12.046], [0.413, 3.05, 12.995], [6.18, 10.328, 13.338], [9.264, 7.496, 18.506], [4.924, 7.236, 14.866], [0.324, 6.971, 11.723], [0.447, 10.466, 19.724], [9.096, 4.489, 18.5]]}, "run_times": ["melt and quench of 2 cells with the learned potential PET-MAD, 64 runs (162 atoms): 1,955 to 5,903 s each on 4 vCPUs (AMD EPYC, Intel Xeon).", "r²SCAN relaxation, 127 runs (162 atoms): 81 to 926 s each on 16 vCPUs (AMD EPYC, Intel Xeon).", "HSE06 single point, 4 runs (162 atoms): 489 to 983 s each on 16 vCPUs (AMD EPYC, Intel Xeon)."]}